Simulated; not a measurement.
{"formula": "Ta0.5V0.5Si2", "space_group": "P6_222", "property": "random alloy", "of": {"alloy": "Ta1-xVxSi2", "x": 0.5}, "method": {"name": "r²SCAN on a special quasirandom cell of 54 atoms, at 0 K and without the entropy of mixing", "program": "The DFT code, and icet 4.0 for the arrangement", "known_error": "We have no test on such alloys, and in our tests on six alloys of two metals, the mixing energy missed the measured or fitted one by 17 meV per atom on average, and by 48 in Cu–Au."}, "notes": ["The distances are means over each shared site's 10 nearest atoms.", "The formation energy is relative to bcc Ta, bcc V and diamond Si."], "values": {"mixing_energy_meV_per_atom": 22.0, "interaction_parameter_eV_per_shared_site": 0.265, "formation_energy_eV_per_atom": -0.44, "net_spin_moment_μB_per_atom": 0.0, "density_g_per_cm3": 7.05, "volume_Å3_per_atom": 13.52, "volume_above_vegards_law_percent": 0.7, "mean_nearest_neighbour_distances_Å": {"Ta–Si": 2.66, "V–Si": 2.61}}, "structure": {"cell": {"a": 4.666, "c": 6.452}, "sites": [[{"Ta": 0.5, "V": 0.5}, "3c", 0.5, 0, 0], ["Si", "6i", 0.1604, 0.3208, 0]], "relaxed_in": "r²SCAN", "starting_structure": "one between the relaxed TaSi2 and VSi2, both begun in the structure of TaSi2, which is a calculated one from the Materials Project"}, "ground_state": {"method": "r²SCAN", "program": "dft", "energy_above_hull_meV_per_atom": 22}, "notes_on_the_results": {"notes": ["The mixing energy takes the end members on the cell's own k-points, and would be 22.3 meV per atom with them on their usual meshes. In our tests on small cells of metals, the k-points left errors of up to 4 meV per atom in the mixing energy.", "The cell's spins were started in the ferromagnetic order that was found for VSi2. No other start was tried, so a lower state may exist, and a real alloy's spins may be disordered. The mixing energy is taken from each end member's own lowest state, which for TaSi2 has no moments.", "The cell ended with next to no moment.", "The structure is the supercell's average, in TaSi2's symmetry, and the atoms lie up to 0.10 Å from its sites. A learned potential took the relaxation's first steps, and DFT finished it.", "Another structure of this formula, one from the Materials Project in space group P2, lies 2 meV per atom above the crystal, which counts as a tie, and has nearly the same volume."]}, "run_times": {"this_property": ["r²SCAN single point, 14 runs: from 5 s (9 atoms, 384 k-points, light settings) to 1.8 min (9 atoms, 384 k-points, spin-polarised, light settings) on 4 vCPUs, summing to 9.1 min.", "r²SCAN single point, 6 runs: from 26 s (9 atoms, 840 k-points) to 4.0 min (54 atoms, 140 k-points) on 16 vCPUs, summing to 9.6 min.", "r²SCAN relaxation, 2 runs (9 atoms, 384 k-points): 24 s (5 steps) and 44 s (4 steps) on 4 vCPUs (AMD EPYC).", "r²SCAN relaxation, 2 runs (54 atoms, 60 k-points, spin-polarised, 5 steps): 46 to 57 min each on 16 vCPUs.", "r²SCAN single point with band energies (9 atoms, 384 k-points, bands at 152 k-points): 22 s on 4 vCPUs (AMD EPYC).", "r²SCAN single point with band energies (9 atoms, 968 k-points, bands at 182 k-points, spin-polarised): 43 s on 16 vCPUs (AMD EPYC).", "r²SCAN single point with density of states (9 atoms, 180 k-points, 1,440-point k-mesh for the density of states): 8 s on 4 vCPUs (AMD EPYC).", "r²SCAN+SOC single point with density of states (9 atoms, 180 k-points, 1,440-point k-mesh for the density of states): 19 s on 16 vCPUs (AMD EPYC).", "The learned potential PET-OMat, first guess at the structure, which DFT may not use (9 atoms): 9 s on 4 vCPUs (AMD EPYC).", "The learned potential PET-OMat, relaxations of the shaken end members, with the choice of their supercell (54 atoms): 22 s on 4 vCPUs (AMD EPYC).", "icet and the learned potential PET-OMat, search for a special quasirandom structure, and its relaxation to start DFT from (54 atoms): 23 s on 4 vCPUs (AMD EPYC).", "Together these used 31 vCPU-hours.", "Of these, the runs added for a random alloy's supercell used 31 vCPU-hours.", "Its runs, timed or not, include those on its pure end members."]}}